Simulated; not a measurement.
{"formula": "SrCoSeO6", "space_group": "C2", "property": "magnetic ground state among collinear orders", "method": {"name": "r²SCAN+U (U = 2.3 eV on Co)", "program": "dft", "known_error": "On oxides and halides with a U in our tests, it told rightly whether a magnet has a net moment or is an antiferromagnet in 158 of 184, missed measured ordered moments by 0.3 μB on average, and gave an order to 10 of 11 that really have none. Its competing phases and elements may have used any of our builds. Put on one zero, their energies agreed within 0.13 meV per atom in nine of ten, but about one magnetic run in fifty ended in another state."}, "notes": ["The moments are spins alone, and a site's is that within a sphere whose radius is about 0.4 of its atom's shortest bond.", "A label such as O3 counts that element's sites, in the structure's order.", "The crystal's structure is within 0.1 Å of space group P312.", "In our tests on oxides, the gap in r²SCAN with a U missed measured ones by 0.5 eV on average, and was about as often too wide as too narrow.", "With a U, an order of the d orbitals can distort a crystal far more than it really does."], "caution": "Some of these results are doubtful; see the notes after them.", "values": {"magnetic_order": "ferromagnetic", "kind_of_order_is_decided_in_this_method": false, "net_moment_μB_per_formula_unit": 1.0, "magnetisation_T": 0.11, "site_moments_μB": {"Co": 0.89, "O3": 0.05, "O2": -0.04}, "list_of_orders": [{"order": "spins opposed in none of the Co–Co pairs at 4.84 Å and all at 5.43 Å", "energy_meV_per_magnetic_atom": -0.1}, {"order": "spins opposed in all of the Co–Co pairs at 4.84 Å and all at 5.43 Å", "energy_meV_per_magnetic_atom": -0.1}, {"order": "spins opposed in half of the Co–Co pairs at 4.84 Å and all at 5.43 Å", "energy_meV_per_magnetic_atom": 0.0}, {"order": "spins opposed in none of the Co–Co pairs at 4.84 Å and half at 5.43 Å", "energy_meV_per_magnetic_atom": 0.0}, {"order": "parallel spins", "energy_meV_per_magnetic_atom": 0}]}, "structure": {"cell": {"a": 4.886, "b": 8.361, "c": 5.428, "beta": 90.7}, "sites": [["Sr", "2a", 0, 0, 0], ["Co", "2b", 0, 0.3296, 0.5], ["Se", "2b", 0, 0.6683, 0.5], ["O", "4c", 0.1179, 0.5067, 0.689], ["O", "4c", 0.1824, 0.808, 0.6902], ["O", "4c", 0.1986, 0.1918, 0.6909]], "relaxed_in": "r²SCAN+U (U = 2.3 eV on Co)", "starting_structure": "a calculated one from the Alexandria database"}, "ground_state": {"method": "r²SCAN+U", "program": "dft", "energy_above_hull_meV_per_atom": 135}, "notes_on_the_results": {"notes": ["By their coarse meshes of k-points, the list's energies can be several meV off.", "The lowest orders that were compared lie within 1 meV per magnetic atom of each other, so in this method the crystal would order only below about 10 K, if at all, unless other pairs of spins couple more strongly.", "The crystal's relaxation began in space group P312 with 9 atoms in the primitive cell, and didn't keep that symmetry.", "The magnetic order is undecided, since the lowest states are too close to rank with confidence. One of them has opposed spins and no net moment, and the values are for another.", "No state is clearly lower than this one, of those found from 14 collinear starts. The list's distances and energies, per Co, are from rougher runs with fewer k-points, on the structure relaxed from parallel spins. With the full k-points, and relaxed only where that promised a gain, the best other state lies 0.1 meV per Co lower. That is so slight that parallel spins are shown by convention. The gap depends on the order: in r²SCAN+U and on the same k-points, another state, with opposed spins and no net moment, has a gap that is 0.10 eV wider. The list leaves out further states, from +0.1 up.", "The electrons with a U may settle in several states, and this is the lowest that a search found in this cell. The orbitals with a U have less symmetry than the starting structure, and the atoms were free to follow. A run that starts from free atoms' orbitals, with high parallel spins, ends instead in a metal with moments of 2.4 μB. That lies 102 meV per atom above the lowest state that a search of the orbitals finds, with both on a starting guess that a learned potential had relaxed and DFT hadn't."]}}